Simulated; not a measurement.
{"formula": "Ag2WTe4O12", "space_group": "C2/c", "property": "electric field gradients and quadrupole couplings", "method": {"name": "r²SCAN", "program": "dft", "known_error": "In our tests on 74 crystals, 83 quadrupole couplings of various elements lay typically 10% from the measured ones, and within 25% four times in five, though small ones can be far off."}, "notes": ["The gradients are for atoms at rest. Vzz is the tensor's principal value of largest size. A coupling is the size of eQVzz/h, for the isotope's tabulated quadrupole moment Q (Stone, IAEA, INDC(NDS)-0833, 2021). A site's number counts its element's sites in the structure's order.", "Spin–orbit coupling is left out, which can move the gradients at and beside W and Te. In our tests it moved some heavy elements' by next to nothing, and Bi's in Bi₂Se₃ by over half.", "We haven't compared a gradient at W with measurement, so the known error doesn't cover it.", "The remaining notes are on the crystal's structure and ground state.", "r²SCAN puts Cu's and Ag's filled d levels too high, so such a compound's gap is typically 0.8 to 1.5 eV too narrow, and can close.", "With spin–orbit coupling a gap in r²SCAN is usually too narrow, so it needn't be nearer the real one than the gap without."], "caution": "Some of these results are doubtful; see the notes after them.", "structure": {"cell": {"a": 17.688, "b": 5.711, "c": 11.513, "beta": 104.84}, "sites": [["Ag", "8f", 0.2146, 0.2268, 0.2681], ["W", "4e", 0, 0.338, 0.25], ["Te", "8f", 0.0919, 0.2131, 0.5962], ["Te", "8f", 0.1554, 0.3257, 0.9329], ["O", "8f", 0.0114, 0.3768, 0.6354], ["O", "8f", 0.0219, 0.1417, 0.1447], ["O", "8f", 0.108, 0.4, 0.3346], ["O", "8f", 0.1557, 0.1551, 0.7513], ["O", "8f", 0.1559, 0.4882, 0.5822], ["O", "8f", 0.2457, 0.0685, 0.0727]], "relaxed_in": "r²SCAN", "starting_structure": "a guess, made by putting other elements into another crystal's structure, and relaxing or resizing it with learned potentials"}, "values": {"sites": {"Ag": {"Vzz_1e21_V_per_m2": 6.68, "asymmetry": 0.33}, "W": {"Vzz_1e21_V_per_m2": -9.62, "asymmetry": 0.64}, "Te1": {"Vzz_1e21_V_per_m2": -49.9, "asymmetry": 0.36}, "Te2": {"Vzz_1e21_V_per_m2": -54.5, "asymmetry": 0.22}, "O1": {"Vzz_1e21_V_per_m2": 12.2, "asymmetry": 0.22, "Vzz_axis": "towards a neighbouring Te", "isotope": "17O", "quadrupole_coupling_size_MHz": 7.58, "highest_NQR_line_MHz": 2.25}, "O2": {"Vzz_1e21_V_per_m2": -2.6, "asymmetry": 0.88, "Vzz_axis": "at 69° to its shortest bond (to W)", "isotope": "17O", "quadrupole_coupling_size_MHz": 1.61, "highest_NQR_line_MHz": 0.435}, "O3": {"Vzz_1e21_V_per_m2": 8.33, "asymmetry": 0.63, "Vzz_axis": "towards a neighbouring Te", "isotope": "17O", "quadrupole_coupling_size_MHz": 5.16, "highest_NQR_line_MHz": 1.45}, "O4": {"Vzz_1e21_V_per_m2": 10.5, "asymmetry": 0.52, "Vzz_axis": "towards a neighbouring Te", "isotope": "17O", "quadrupole_coupling_size_MHz": 6.48, "highest_NQR_line_MHz": 1.85}, "O5": {"Vzz_1e21_V_per_m2": 10.5, "asymmetry": 0.77, "Vzz_axis": "at 23° to its shortest bond (to Te)", "isotope": "17O", "quadrupole_coupling_size_MHz": 6.48, "highest_NQR_line_MHz": 1.78}, "O6": {"Vzz_1e21_V_per_m2": 11.3, "asymmetry": 0.34, "Vzz_axis": "towards a neighbouring Te", "isotope": "17O", "quadrupole_coupling_size_MHz": 7.0, "highest_NQR_line_MHz": 2.05}}}, "ground_state": {"method": "r²SCAN", "program": "dft", "energy_above_hull_meV_per_atom": 0, "magnetic_order": "none"}, "notes_on_the_results": {"notes": ["By Löwdin's projections, O1's p orbital along the axis of Vzz holds 1.47 electrons, and the two across it 1.80 each on average; O5's p orbital along the axis of Vzz holds 1.47 electrons, and the two across it 1.79 each on average; O6's p orbital along the axis of Vzz holds 1.47 electrons, and the two across it 1.78 each on average. These counts move charge from anions to cations, so they compare only between sites with like neighbours, and to about 0.03 electron. In our tests such counts followed large changes of a gradient, but not always those of about 10%.", "Where the asymmetry is near 1, Vzz's sign and axis say little.", "The remaining notes are on the crystal's structure and ground state.", "The ground state's band edges weren't searched for again with spin–orbit coupling, so its gap with that may be too wide."]}, "run_times": {"this_property": ["r²SCAN single point with electric field gradients (38 atoms, 80 k-points): 30 s on 16 vCPUs (Intel Xeon).", "r²SCAN single point (38 atoms, 80 k-points): 26 s on 16 vCPUs (AMD EPYC).", "Together these used 15 vCPU-minutes."]}}